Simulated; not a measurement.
{"formula": "CeU2O6", "space_group": "P-3m1", "property": "relaxed structure and formation energy", "method": {"name": "r²SCAN+U (U = 1 eV on Ce and 1 eV on uranium)", "program": "dft", "known_error": "On oxides and halides of Ce and uranium in our tests, it missed measured formation enthalpies by 0.04 eV per atom on average."}, "notes": ["A learned potential took the relaxation's first steps, and DFT finished it. No distortion of lower symmetry was looked for, except any that an order of spins or orbitals brings, so the crystal may be unstable against one.", "The values with spin–orbit coupling rest on a further run, with no atom moved and the spins started along c. All the others leave it out.", "The hull is built from a list of measured and predicted phases of these elements, in the same method. Most of those were relaxed by a learned potential and then loosely by DFT, which in a few left the potential's cell as it was.", "The energies of the metals with a U, and of O₂, F₂ and Cl₂, each have a shift that is fitted to measured formation enthalpies.", "The states at the Fermi level are averaged over about 0.1 eV.", "A label such as O1 counts that element's sites, in the structure's order.", "The formation energy is relative to Ce's fitted energy, uranium's fitted energy and O₂'s fitted energy.", "The moments on uranium are the spins alone, without the orbital moment, which opposes the spin and is usually as large or larger. The real moments on uranium, and their order, may be quite different, or they may vanish.", "Uranium has no stable isotope, so this crystal is radioactive.", "The formation energy isn't corrected for spin–orbit coupling.", "r²SCAN+U can choose the wrong magnetic order, or give one to a crystal that really has none."], "caution": "Some of these results are doubtful; see the notes after them.", "structure": {"cell": {"a": 3.887, "c": 9.373}, "sites": [["Ce", "1a", 0, 0, 0], ["U", "2d", "1/3", "2/3", 0.3336], ["O", "2c", 0, 0, 0.2623], ["O", "2d", "1/3", "2/3", 0.0951], ["O", "2d", "1/3", "2/3", 0.5803]], "relaxed_in": "r²SCAN+U (U = 1 eV on Ce and 1 eV on uranium)", "before_relaxation": {"source": "a calculated one from the Alexandria database", "space_group": "P-3m1", "cell": {"a": 3.855, "c": 9.388}, "sites": [["Ce", "1a", 0, 0, 0], ["U", "2d", "1/3", "2/3", 0.3339], ["O", "2c", 0, 0, 0.263], ["O", "2d", "1/3", "2/3", 0.0951], ["O", "2d", "1/3", "2/3", 0.5807]]}}, "values": {"formation_energy_eV_per_atom": -3.73, "energy_above_hull_meV_per_atom": 11, "band_gap_eV": 0.0, "states_at_fermi_level_per_eV_per_atom": 0.63, "unenhanced_sommerfeld_coefficient_mJ_per_K2_per_mol_of_atoms": 1.48, "density_g_per_cm3": 9.64, "volume_Å3_per_atom": 13.63, "magnetic_order": "ferromagnetic", "kind_of_order_is_decided_in_this_method": true, "net_moment_μB_per_formula_unit": 4.0, "band_gap_with_spin_orbit_eV": 0.0, "states_at_fermi_level_with_spin_orbit_per_eV_per_atom": 0.64, "dimensions_of_bonding": 3, "is_polar": false, "nearest_neighbours_Å": {"U–O": 2.24, "Ce–O": 2.41}, "neighbours": {"Ce": "8 O (6 at 2.41 and 2 at 2.46 Å) [CeO₈ cube]", "U": "8 O at 2.24 to 2.38 Å [UO₈ cube]", "O1": "3 U at 2.34 Å and 1 Ce at 2.46 Å", "O2": "1 U at 2.24 Å and 3 Ce at 2.41 Å", "O3": "4 U (1 at 2.31 and 3 at 2.38 Å)"}, "shortest_distances_of_other_pairs_Å": {"U–U": 3.84, "Ce–U": 3.85, "Ce–Ce": 3.89}, "lowest_mixture_of_other_formulas": [{"formula": "CeUO4", "space_group": "R-3m", "share_of_atoms": 0.667, "formation_energy_eV_per_atom": -3.764, "structure_is_from": "the Materials Project"}, {"formula": "UO2", "space_group": "Cmce", "share_of_atoms": 0.333, "formation_energy_eV_per_atom": -3.696, "structure_is_from": "our own calculations"}], "energy_above_that_mixture_meV_per_atom": 11}, "notes_on_the_results": {"notes": ["Through its 8 O, Ce shares edges with 6 Ce and 6 U. Through its 8 O, U shares edges with 3 Ce and 9 U.", "Another structure of this formula, one from the Materials Project in space group C2/m, lies 1 meV per atom above the crystal, which counts as a tie, and has nearly the same volume.", "The relaxed crystal is itself among the listed phases, one built by analogy with a form of CeTh₂O₆.", "An order of the f orbitals strains the crystal by up to 0.4% and shifts atoms by up to 0.02 Å, which is averaged out in the structure that is given. Before that averaging, U has 8 O at 2.24 to 2.39 Å.", "Occupations of the f shells' natural orbitals, out of 1 for each spin, with U = 1 eV on Ce and 1 eV on uranium: Ce, majority 0.61, 0.09, 0.03 × 2, 0.02 × 3 and minority 0.07, 0.03 × 2, 0.02 × 4; U, majority 0.97, 0.76, 0.18, 0.10, 0.09, 0.07, 0.05 and minority 0.15, 0.07, 0.06 × 2, 0.05, 0.04 × 2. These 5f orbitals are found without spin–orbit coupling, which would mix them, so the real states are combinations of them.", "The electrons with a U may settle in several states, and this is the lowest that a search found in this cell. The orbitals with a U have less symmetry than the starting structure, and the atoms were free to follow. The moment on Ce is the spin alone, without the orbital moment, which opposes the spin and is usually larger.", "The crystal comes out as a metal with its U, which suits insulators: a U favours moments, and an order of charges or orbitals that would open a gap can be missed."]}, "run_times": {"relaxation_and_ground_state": ["The learned potential PET-OMat, first guess at the structure, which DFT may not use (9 atoms): 12 s on 4 vCPUs (AMD EPYC).", "r²SCAN+U single point, 16 runs (9 atoms): from 41 s (42 k-points, spin-polarised, light settings) to 6.6 min (72 k-points, spin-polarised) on 4 vCPUs (Intel Xeon), summing to 56 min.", "r²SCAN+U single point, 12 runs (spin-polarised, light settings): from 73 s to 15 min (both of those: 18 atoms, 120 k-points) on 16 vCPUs, summing to 48 min.", "r²SCAN+U search for the lowest filling of the orbitals, 3 runs (9 atoms, spin-polarised, light settings): from 2.1 min (30 k-points) to 3.4 min (36 k-points) on 4 vCPUs (Intel Xeon), summing to 8.8 min.", "r²SCAN+U relaxation, 8 runs (spin-polarised): from 4.8 min (9 atoms, 288 k-points, 6 steps) to 40 min (36 atoms, 90 k-points, 15 steps) on 16 vCPUs, summing to 2.1 h.", "r²SCAN+U single point with band energies, 3 runs (9 atoms, 768 k-points, spin-polarised): from 3.5 min (bands at 41 k-points) to 6.4 min (bands at 496 k-points) on 16 vCPUs (Intel Xeon), summing to 15 min.", "r²SCAN+U single point with density of states (9 atoms, 144 k-points, 1,152-point k-mesh for the density of states, spin-polarised): 60 s on 16 vCPUs (Intel Xeon).", "r²SCAN+U+SOC single point with density of states (9 atoms, 144 k-points, 1,152-point k-mesh for the density of states): 7.6 min on 16 vCPUs (Intel Xeon).", "Together these used 57 vCPU-hours."]}}